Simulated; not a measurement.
{"series": "WO2F*, on the clean faces of conductors", "what_changes": "the face", "about": "These values are gathered from the members' own records, and the series may have further members that aren't given here. A pair of members is compared in the methods that have both. The methods disagree on it if two put it in opposite orders, each by more than any stated margin, and it's otherwise too close to tell if one is within that margin. Signs are counted likewise. A percentage is null where the mean size is within the margin. Agreement between methods doesn't show that they're right.", "quantities": [{"quantity": "the energy of WO2F(g) → WO2F*, in eV", "methods_and_checks": ["Plane-wave PAW DFT. rev-vdW-DF2 made the structures and vibrations, from starts that learned potentials proposed, and r²SCAN+rVV10, optB88-vdW and RPBE are single points on those structures. optB88-vdW is close kin to rev-vdW-DF2, so their agreement shows little, and RPBE has no dispersion, so it binds large fragments too weakly. A star marks what is adsorbed. Each fragment is alone in its cell on a clean face, where a film that grows is crowded and rough. Energies are electronic, with no zero-point energy unless they say so. Against 9 binding energies of H, O and small molecules on Ru, Rh and Ir, derived from measurements, the mean absolute error was 0.33 eV (29% of the mean size) in rev-vdW-DF2, 0.49 (43%) in r²SCAN+rVV10, 0.33 (29%) in optB88-vdW and 0.29 (25%) in RPBE. In rev-vdW-DF2, all of them were too strong. RPBE's error is mostly that of NH₃ and two alkanes, which it binds too weakly or not at all. In rev-vdW-DF2, 7 differences between them of over 0.2 eV (0.61 on average) were 25% off, and 100% had the right sign. So rev-vdW-DF2 missed our pass mark (0.2 eV and 25%, with differences under 50% off and 85% right in sign). Trends between faces are barely tested. No measured case had a halogen, a precursor or a large ligand, or was on Mo or a compound. In all 26 whole reactions that were checked against tabulated enthalpies (of metal halides, carbonyls and RuO₄), all four methods put the way from the gaseous precursor to the film too far uphill, by a mean 1.6 to 1.9 eV a molecule (47% to 57% of the mean size). Their spread doesn't show this error, and how it's shared among the steps is unknown."], "members": [{"member": "W(110)", "rev-vdW-DF2": -5.22, "r²SCAN+rVV10": -5.67, "optB88-vdW": -5.16, "RPBE": -3.9}, {"member": "tetragonal WSi₂(112)", "rev-vdW-DF2": -4.62, "r²SCAN+rVV10": -5.09, "optB88-vdW": -4.54, "RPBE": -3.5}], "agreement": {"margin": 0.05, "all methods but RPBE": {"on_each_member's_sign": {"agree": 2, "disagree": 0}, "on_each_pair's_order": {"agree": 1, "disagree": 0}}, "all methods": {"on_each_member's_sign": {"agree": 2, "disagree": 0}, "on_each_pair's_order": {"agree": 1, "disagree": 0}}, "r²SCAN+rVV10 against rev-vdW-DF2": {"on_each_member's_sign": {"agree": 2, "disagree": 0}, "on_each_pair's_order": {"agree": 1, "disagree": 0}, "mean_difference": -0.46, "mean_absolute_difference_as_percent_of_the_mean_size": 9.3, "mean_absolute_difference_in_changes_between_members_as_percent_of_their_mean_size": 3.3}, "optB88-vdW against rev-vdW-DF2": {"on_each_member's_sign": {"agree": 2, "disagree": 0}, "on_each_pair's_order": {"agree": 1, "disagree": 0}, "mean_difference": 0.07, "mean_absolute_difference_as_percent_of_the_mean_size": 1.4, "mean_absolute_difference_in_changes_between_members_as_percent_of_their_mean_size": 3.3}, "RPBE against rev-vdW-DF2": {"on_each_member's_sign": {"agree": 2, "disagree": 0}, "on_each_pair's_order": {"agree": 1, "disagree": 0}, "mean_difference": 1.22, "mean_absolute_difference_as_percent_of_the_mean_size": 24.8, "mean_absolute_difference_in_changes_between_members_as_percent_of_their_mean_size": 33.3}}}]}